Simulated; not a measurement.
{"formula": "K2Li3GaO4", "space_group": "P2_1/c", "property": "band gap", "method": {"name": "HSE06, without phonons or spin–orbit coupling, but for the values that name the coupling", "program": "dft"}, "values": {"band_gap_eV": 5.35, "gap_type": "direct", "valence_top_at": "Γ", "conduction_bottom_at": "Γ", "least_direct_gap_eV": 5.35, "band_gap_with_spin_orbit_eV": 5.35}, "structure": {"cell": {"a": 5.513, "b": 8.754, "c": 10.902, "beta": 111.55}, "sites": [["K", "4e", 0.2031, 0.0076, 0.3612], ["K", "4e", 0.2192, 0.2254, 0.6077], ["Li", "4e", 0.1185, 0.738, 0.7013], ["Li", "4e", 0.1269, 0.009, 0.9297], ["Li", "4e", 0.4068, 0.5363, 0.2968], ["Ga", "4e", 0.3983, 0.7112, 0.5634], ["O", "4e", 0.2425, 0.5509, 0.6233], ["O", "4e", 0.2466, 0.1773, 0.8572], ["O", "4e", 0.2673, 0.6895, 0.3809], ["O", "4e", 0.2818, 0.6089, 0.1146]], "relaxed_in": "r²SCAN", "starting_structure": "a calculated one from the Materials Project"}, "ground_state": {"method": "r²SCAN", "program": "dft", "energy_above_hull_meV_per_atom": 0, "band_gap_eV": 4.36, "magnetic_order": "none"}, "notes_on_the_results": {"notes": ["Spin–orbit coupling doesn't change the gap in r²SCAN on this structure, and so is taken not to change HSE06's."], "on_the_method": {"known_error": "In our tests on crystals other than halides to which it gave 4 to 6 eV, HSE06 missed 14 measured band gaps by 0.4 eV on average, nearly always too narrow, and 28 edges of absorption by as much, either way."}}, "run_times": {"this_property": ["HSE06 single point with band energies (40 atoms, 18 k-points, bands at 6 k-points): 40 s on 16 vCPUs (AMD EPYC).", "r²SCAN+SOC single point with band energies (40 atoms, 24 k-points, with a search for the band edges over many further k-points): 51 s on 16 vCPUs (AMD EPYC).", "Together these used 24 vCPU-minutes.", "Of these, the runs added for a study of the band edges with spin–orbit coupling (methods run: r²SCAN+SOC) used 14 vCPU-minutes.", "A calculation may also rest on runs that weren't added for it."]}}